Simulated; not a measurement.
{"formula": "CeTeO5", "space_group": "C2/c", "property": "effective masses", "method": {"name": "r²SCAN without spin–orbit coupling or phonons, as the bare bands' conductivity masses, averaged over each edge's carriers at 300 K", "program": "The DFT code and BoltzTraP2 26.3.1"}, "notes": ["A carrier's mass is the harmonic mean over directions.", "The distance to the next band is the least at one k-point, among the states within 0.1 eV of the edge.", "Spin–orbit coupling on its heavy atoms can change the masses markedly.", "Values are capped at 50 mₑ. A heavier mass is only rough, and the interpolation's noise can make it far too light.", "Coordinates of k are in the reciprocal axes of the conventional cell.", "The remaining notes are on the crystal's structure and ground state.", "The gap in r²SCAN is typically 20 to 30% too narrow, by our tests.", "With spin–orbit coupling a gap in r²SCAN is usually too narrow, so it needn't be nearer the real one than the gap without."], "caution": "Some of these results are doubtful; see the notes after them.", "structure": {"cell": {"a": 8.861, "b": 6.521, "c": 7.614, "beta": 115.48}, "sites": [["Ce", "4e", 0, 0.4638, 0.25], ["Te", "4a", 0, 0, 0], ["O", "4e", 0, 0.0787, 0.25], ["O", "8f", 0.01, 0.29, 0.9712], ["O", "8f", 0.2351, 0.0171, 0.6205]], "relaxed_in": "r²SCAN", "starting_structure": "a calculated one from the Alexandria database"}, "values": {"electron_mass_mₑ": 15, "electron_masses_by_direction_mₑ": {"along c": 8.3, "along b": 14, "normal to the bc plane": "over 50"}, "electron_density_of_states_mass_mₑ": 18, "effective_density_of_conduction_states_at_300_K_per_cm3": 1.9e+21, "conduction_bottom_at": "zone-boundary point k = (1, 0, 0)", "distance_to_the_next_conduction_band_eV": 0.0, "hole_mass_mₑ": 2.1, "hole_masses_by_direction_mₑ": {"normal to the bc plane": 1.4, "along b": 2.5, "along c": 3.7}, "hole_density_of_states_mass_mₑ": 2.2, "effective_density_of_valence_states_at_300_K_per_cm3": 8.3e+19, "valence_top_at": "Γ", "distance_to_the_next_valence_band_eV": 0.28}, "ground_state": {"method": "r²SCAN", "program": "dft", "energy_above_hull_meV_per_atom": 0, "magnetic_order": "none"}, "notes_on_the_results": {"notes": ["The conduction band comes within 0.02 eV of its bottom at Γ too.", "Electrons, whose edge lies at the zone-boundary point k = (1, 0, 0): 8.27 mₑ along c, 13.8 along b and 120 normal to the bc plane, with a harmonic mean of 14.9. Their band comes within 0.02 eV of that edge at Γ, where the gap counts as direct. Their density-of-states mass, with all bands and valleys, is 17.7 mₑ. At the edge's own wavevector, the next band lies 0.08 eV higher. Among the states within 0.1 eV of the edge, that vertical distance falls to zero.", "HSE06 puts the conduction bottom near k = (0.5, 0, 0), so the electrons' masses may differ from these.", "The gap of these bands, 1.62 eV, is well under HSE06's with spin–orbit coupling, 2.94, so their edges may be other states than the real ones, or have other shapes.", "The conduction band may be cerium's 4f, which r²SCAN misplaces."], "on_the_method": {"known_error": "We have no test on bands as narrow as its electrons', whose masses depend strongly on the functional, and whose real carriers often hop as small polarons."}}, "run_times": {"this_property": ["r²SCAN single point with band energies, 5 runs (14 atoms, 48 k-points): from 5 s (bands at 70 k-points) to 39 s (bands at 320 k-points) on 16 vCPUs, summing to 77 s.", "BoltzTraP2, band interpolation and Boltzmann transport (14 atoms, 13 bands, 404 irreducible k-points): 10 s on 4 vCPUs (AMD EPYC).", "Together these used 21 vCPU-minutes."]}}